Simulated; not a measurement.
{"formula": "Cs3Sb2I6Cl3", "space_group": "P-3m1", "property": "relaxed structure and formation energy", "method": {"name": "r²SCAN+rVV10", "program": "our DFT code"}, "notes": ["A learned potential took the relaxation's first steps, and DFT finished it. No distortion of lower symmetry was looked for, except any that an order of spins or orbitals brings, so the crystal may be unstable against one.", "The values with spin–orbit coupling rest on a further run, with no atom moved. All the others leave it out. In our tests on six compounds, our DFT code and VASP differed by 0.01 eV per atom on average in the coupling's effect on the formation energy.", "The hull is built from a list of measured and predicted phases of these elements, in the same method. Most of those were relaxed by a learned potential and then loosely by DFT, which in a few left the potential's cell as it was.", "A label such as Cs1 counts that element's sites, in the structure's order.", "The formation energy is relative to bcc Cs, rhombohedral Sb, solid I₂ and Cl₂ molecules.", "Our list of phases has no other structure of this formula, so none was compared.", "The gap of a halide in r²SCAN+rVV10 is typically 25 to 35% too narrow, by our tests.", "With spin–orbit coupling a gap in r²SCAN+rVV10 is usually too narrow, so it needn't be nearer the real one than the gap without."], "structure": {"cell": {"a": 8.158, "c": 9.815}, "sites": [["Cs", "1a", 0, 0, 0], ["Cs", "2d", "1/3", "2/3", 0.3024], ["Sb", "2d", "1/3", "2/3", 0.8351], ["I", "6i", 0.1655, 0.8345, 0.6712], ["Cl", "3e", 0.5, 0, 0]], "relaxed_in": "r²SCAN+rVV10", "before_relaxation": {"source": "a calculated one, made by putting other elements into a structure from the Materials Project or the Crystallography Open Database and relaxing it with the learned potential PET-OMat", "space_group": "P-3m1", "cell": {"a": 8.372, "c": 10.196}, "sites": [["Cs", "1a", 0, 0, 0], ["Cs", "2d", "1/3", "2/3", 0.2959], ["Sb", "2d", "1/3", "2/3", 0.841], ["I", "6i", 0.1687, 0.8313, 0.68], ["Cl", "3e", 0.5, 0, 0]]}}, "values": {"formation_energy_eV_per_atom": -1.246, "energy_above_hull_meV_per_atom": 16, "cohesive_energy_eV_per_atom": 2.72, "band_gap_eV": 1.67, "gap_is_direct": false, "least_direct_gap_eV": 1.69, "density_g_per_cm3": 4.43, "volume_Å3_per_atom": 40.41, "magnetic_order": "none", "formation_energy_with_spin_orbit_eV_per_atom": -1.235, "band_gap_with_spin_orbit_eV": 1.56, "least_direct_gap_with_spin_orbit_eV": 1.56, "dimensions_of_bonding": 3, "is_polar": false, "nearest_neighbours_Å": {"Sb–Cl": 2.86, "Sb–I": 2.87, "Cs–Cl": 3.79, "Cs–I": 3.99}, "neighbours": {"Cs1": "6 I at 3.99 Å and 6 Cl at 4.08 Å [CsI₆Cl₆ cuboctahedron]", "Cs2": "3 Cl at 3.79 Å and 9 I (6 at 4.09 and 3 at 4.33 Å) [CsCl₃I₉ cuboctahedron]", "Sb": "3 Cl at 2.86 Å and 3 I at 2.87 Å", "I": "1 Sb at 2.87 Å and 4 Cs (1 at 3.99, 2 at 4.09 and 1 at 4.33 Å)", "Cl": "2 Sb at 2.86 Å (180° apart) and 4 Cs (2 at 3.79 and 2 at 4.08 Å)"}, "lowest_mixture_of_other_formulas": [{"formula": "Cs3Sb2I9", "space_group": "P6_3/mmc", "share_of_atoms": 0.667, "formation_energy_eV_per_atom": -1.036, "structure_is_from": "the Materials Project"}, {"formula": "Cs3Sb2Cl9", "space_group": "P-3m1", "share_of_atoms": 0.333, "formation_energy_eV_per_atom": -1.716, "structure_is_from": "the Materials Project"}], "energy_above_that_mixture_meV_per_atom": 16}, "notes_on_the_results": {"notes": ["Through its 3 I and 3 Cl, Sb shares corners with 3 Sb (Sb–Cl–Sb 180°). That count leaves out Cs.", "No moments survive from a start with parallel spins.", "The band gap is indirect, from a point near k = (0.09, 0.07, 0) to Γ. At their nearest, the two edges' k-points lie 0.12 Å⁻¹ apart. The least direct gap lies at Γ. Here k is in the reciprocal axes of the conventional cell."], "on_the_method": {"known_error": "On compounds with a large volume per atom in our tests, it missed measured formation enthalpies by 0.06 eV per atom and volumes by 1.7% on average. Its competing phases and elements may have used any of our builds. Put on one zero, their energies agreed within 0.13 meV per atom in nine of ten, but about one magnetic run in fifty ended in another state."}}, "run_times": {"relaxation_and_ground_state": ["The learned potential PET-MAD, first guess at the structure, which DFT may not use (14 atoms): 24 s on 4 vCPUs (AMD EPYC).", "Our DFT code, r²SCAN+rVV10 single point, 2 runs (14 atoms, 18 k-points): 12 s and 33 s (spin-polarised) on 4 vCPUs (Intel Xeon).", "Our DFT code, r²SCAN+rVV10 relaxation (14 atoms, 18 k-points, 7 steps): 35 s on 4 vCPUs (Intel Xeon).", "Our DFT code, r²SCAN+rVV10 relaxation (14 atoms, 100 k-points, 2 steps): 18 s on 16 vCPUs (Intel Xeon).", "Our DFT code, r²SCAN+rVV10 single point with band energies, 3 runs (14 atoms, 18 k-points): from 12 s to 13 s (both of those: bands at 21 k-points) on 16 vCPUs (Intel Xeon), summing to 38 s.", "Our DFT code, r²SCAN+rVV10 single point with band energies (14 atoms, 18 k-points, bands at 5 k-points): 17 s on 4 vCPUs (Intel Xeon).", "Our DFT code, r²SCAN+rVV10+SOC single point with band energies, 2 runs (14 atoms, 18 k-points): 14 s (bands at 11 k-points) and 23 s (with a search for the band edges over many further k-points) on 16 vCPUs (Intel Xeon).", "Together these used 33 vCPU-minutes."]}}